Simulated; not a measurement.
{"formula": "BiSe", "space_group": "P-3m1", "property": "vacancy", "of": {"defect": "Bi vacancy", "site": ["Bi", "2d", "1/3", "2/3", 0.2838], "charge": 0}, "method": {"name": "r²SCAN+rVV10 supercell, relaxed in a fixed cell", "program": "dft", "known_error": "In 25 pure metals the vacancy's energy was 0.3 eV from the measured one on average and up to 1.1 eV off; no alloy or metallic compound was checked, and of magnetic compounds only two oxides, whose O vacancies were 0.3 and 0.9 eV too high."}, "notes": ["It is in a supercell of 84 atoms that repeats every 11.1 Å.", "Its cell was run without spin, so no moment was looked for. The defect shifts the Fermi level of so small a cell, so the energy can lie 0.5 eV above a lone defect's.", "An element's sites are numbered in the order in which the structure lists them.", "The values leave out spin–orbit coupling."], "caution": "Some of these results are doubtful; see the notes after them.", "values": {"formation_energy_with_its_atom_put_in_its_element_eV": 1.12, "the_same_with_no_atom_moved_eV": 1.78, "element_as": "rhombohedral Bi (space group R-3m)", "change_of_net_moment_muB": null}, "structure": {"cell": {"a": 4.211, "c": 23.486}, "sites": [["Bi", "2c", 0, 0, 0.1227], ["Bi", "2d", "1/3", "2/3", 0.2838], ["Bi", "2d", "1/3", "2/3", 0.5375], ["Se", "2c", 0, 0, 0.3495], ["Se", "2d", "1/3", "2/3", 0.0585], ["Se", "2d", "1/3", "2/3", 0.7958]], "relaxed_in": "r²SCAN+rVV10", "starting_structure": "a calculated one from the Materials Project"}, "ground_state": {"method": "r²SCAN+rVV10", "program": "dft", "energy_above_hull_meV_per_atom": 5, "magnetic_order": "none"}, "notes_on_the_results": {"notes": ["Of the sites that DFT relaxed, the cheapest is Bi2.", "Relaxing moves the nearest atoms: 6 Se by 0.05 Å outwards on average.", "A learned potential (PET-OMat) gave DFT its first guesses, and found no other low minimum by pushing the atoms around this vacancy. Also relaxed: Bi3, 0.08 eV higher (its largest move is Bi's 0.40 Å and its shortest new contact is Bi–Bi at 3.53 Å); Bi1, 0.29 eV higher (its largest move is Bi's 0.14 Å).", "The crystal lies above a mixture that has elemental Bi, so Bi's chemical potential in it may be above the element's, which would raise the energy by as much.", "The remaining notes are on the crystal's structure and ground state.", "Learned potentials relaxed some other structures of this formula and put them higher, and DFT didn't calculate them, so one may still be lower.", "The ground state's bands, in r²SCAN+rVV10, touch or overlap only slightly, and that functional can close a real gap."]}, "run_times": {"this_property": ["The learned potential PET-OMat, relaxations of a supercell with a vacancy (83 atoms, 3 defect positions): 53 s on 16 vCPUs (AMD EPYC).", "r²SCAN+rVV10 relaxation in a fixed cell, 5 runs (12 k-points): from 3.8 min (84 atoms, 6 steps) to 5.9 min (83 atoms, 6 steps) on 16 vCPUs (AMD EPYC), summing to 25 min.", "r²SCAN+rVV10 single point, 6 runs: from 37 s (12 atoms, 504 k-points) to 8.9 min (83 atoms, 72 k-points) on 16 vCPUs (AMD EPYC), summing to 24 min.", "r²SCAN+rVV10 single point (12 atoms, 84 k-points): 34 s on 4 vCPUs (AMD EPYC).", "Together these used 13 vCPU-hours.", "Its runs, timed or not, include those on the perfect crystal, but not any shared ones behind its element's energy."]}}